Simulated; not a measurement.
{"formula": "Y4Zn5Si6", "space_group": "Cmc2_1", "property": "electric field gradients and quadrupole couplings", "method": {"name": "r²SCAN", "program": "dft", "known_error": "In our tests on 74 crystals, 83 quadrupole couplings of various elements lay typically 10% from the measured ones, and within 25% four times in five, though small ones can be far off."}, "notes": ["The gradients are for atoms at rest. Vzz is the tensor's principal value of largest size. A coupling is the size of eQVzz/h, for the isotope's tabulated quadrupole moment Q (Stone, IAEA, INDC(NDS)-0833, 2021). A site's number counts its element's sites in the structure's order."], "caution": "Some of these results are doubtful; see the notes after them.", "values": {"sites": {"Y1": {"Vzz_1e21_V_per_m2": -1.98, "asymmetry": 0.87}, "Y2": {"Vzz_1e21_V_per_m2": 3.11, "asymmetry": 0.03}, "Y3": {"Vzz_1e21_V_per_m2": -2.49, "asymmetry": 0.21}, "Y4": {"Vzz_1e21_V_per_m2": -3.18, "asymmetry": 0.42}, "Zn1": {"Vzz_1e21_V_per_m2": 3.71, "asymmetry": 0.2, "Vzz_axis": "along a", "isotope": "67Zn", "quadrupole_coupling_size_MHz": 10.9, "highest_NQR_line_MHz": 3.26}, "Zn2": {"Vzz_1e21_V_per_m2": -1.99, "asymmetry": 0.68, "Vzz_axis": "along c", "isotope": "67Zn", "quadrupole_coupling_size_MHz": 5.87, "highest_NQR_line_MHz": 1.64}, "Zn3": {"Vzz_1e21_V_per_m2": 4.81, "asymmetry": 0.04, "Vzz_axis": "at 89° to its shortest bond (to Si)", "isotope": "67Zn", "quadrupole_coupling_size_MHz": 14.2, "highest_NQR_line_MHz": 4.25}, "Zn4": {"Vzz_1e21_V_per_m2": 4.83, "asymmetry": 0.11, "Vzz_axis": "at 88° to its shortest bond (to Si)", "isotope": "67Zn", "quadrupole_coupling_size_MHz": 14.3, "highest_NQR_line_MHz": 4.27}, "Zn5": {"Vzz_1e21_V_per_m2": 3.17, "asymmetry": 0.92, "Vzz_axis": "at 78° to its shortest bond (to Si)", "isotope": "67Zn", "quadrupole_coupling_size_MHz": 9.35, "highest_NQR_line_MHz": 2.51}, "Si1": {"Vzz_1e21_V_per_m2": -3.17, "asymmetry": 0.43}, "Si2": {"Vzz_1e21_V_per_m2": 1.34, "asymmetry": 0.07}, "Si3": {"Vzz_1e21_V_per_m2": 1.08, "asymmetry": 0.55}, "Si4": {"Vzz_1e21_V_per_m2": 2.27, "asymmetry": 0.28}, "Si5": {"Vzz_1e21_V_per_m2": 2.17, "asymmetry": 0.9}, "Si6": {"Vzz_1e21_V_per_m2": -2.2, "asymmetry": 0.54}}}, "structure": {"cell": {"a": 4.161, "b": 18.22, "c": 15.143}, "sites": [["Y", "4a", 0, 0.0177, 0], ["Y", "4a", 0, 0.032, 0.2617], ["Y", "4a", 0, 0.1691, 0.8046], ["Y", "4a", 0, 0.1762, 0.445], ["Zn", "4a", 0, 0.1499, 0.1267], ["Zn", "4a", 0, 0.2997, 0.1248], ["Zn", "4a", 0, 0.3448, 0.7732], ["Zn", "4a", 0, 0.3508, 0.4783], ["Zn", "4a", 0, 0.4346, 0.183], ["Si", "4a", 0, 0.1142, 0.6196], ["Si", "4a", 0, 0.2197, 0.9901], ["Si", "4a", 0, 0.2244, 0.2619], ["Si", "4a", 0, 0.4319, 0.6292], ["Si", "4a", 0, 0.4334, 0.9008], ["Si", "4a", 0, 0.4424, 0.3544]], "relaxed_in": "r²SCAN", "starting_structure": "a calculated one from the Alexandria database"}, "ground_state": {"method": "r²SCAN", "program": "dft", "energy_above_hull_meV_per_atom": 41, "magnetic_order": "none"}, "notes_on_the_results": {"notes": ["At Y1, Y2, Y3, Y4, Si1, Si2, Si3, Si4, Si5 and Si6, a coarser mesh of k-points may change the gradient by up to a quarter, or by 0.04 × 10²¹ V/m² where it is small.", "Where the asymmetry is near 1, Vzz's sign and axis say little."]}, "run_times": {"this_property": ["r²SCAN single point with electric field gradients, 2 runs (30 atoms): 24 s (120 k-points) and 46 s (180 k-points) on 16 vCPUs (AMD EPYC)."]}}